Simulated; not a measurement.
{"formula": "AgCuAsS4", "space_group": "I-4", "property": "band gap", "method": {"name": "HSE06, without phonons or spin–orbit coupling", "program": "dft", "known_error": "We have no test on such magnets, and in our tests on 44 magnetic insulators of 3d metals HSE06 missed the measured gap by 0.7 eV on average."}, "notes": ["The least direct gap is taken within one spin.", "HSE06's band edges were sought on its k-mesh, at points where the ground state's bands lie at or near their edges, and where its own levels pointed to a narrower gap. So a place that symmetry doesn't fix is usually taken from those bands, and is only rough.", "Coordinates of k are in the reciprocal axes of the conventional cell."], "caution": "The crystal's structure or ground state is in some doubt; see the notes after the results.", "values": {"band_gap_eV": 0.5, "gap_type": "indirect", "valence_top_at": "near k = (0.29, 0.31, 0.62)", "conduction_bottom_at": "near k = (0, 0, 0.73)", "least_direct_gap_eV": 0.77, "least_direct_gap_at": "near k = (0.09, 0.22, 1)", "sizes_of_the_largest_moments_within_atomic_spheres_μB": {"Cu": 0.44}}, "structure": {"cell": {"a": 5.933, "c": 8.975}, "sites": [["Ag", "2a", 0, 0, 0], ["Cu", "2b", 0, 0, 0.5], ["As", "2c", 0, 0.5, 0.25], ["S", "8g", 0.2063, 0.2581, 0.3744]], "relaxed_in": "r²SCAN", "starting_structure": "a calculated one from the Alexandria database"}, "ground_state": {"method": "r²SCAN", "program": "dft", "energy_above_hull_meV_per_atom": 91, "band_gap_eV": 0.0, "magnetic_order": "ferromagnetic"}, "notes_on_the_results": {"notes": ["Both edges belong to the minority spin.", "The structure was relaxed as a metal's, since r²SCAN leaves it no gap.", "The remaining notes are on the crystal's structure and ground state.", "DFT often gives a metal weak moments that the real one lacks, so this one's may not be real."]}, "run_times": {"this_property": ["HSE06 single point with band energies, 3 runs (7 atoms, 5×5×5 k-mesh, spin-polarised): from 55 s (bands at 9 k-points) to 64 s (bands at 15 k-points) on 16 vCPUs (AMD EPYC), summing to 3.0 min.", "PBEsol+U single point (7 atoms, 16 k-points, spin-polarised): 6 s on 4 vCPUs (AMD EPYC).", "HSE06 single point (7 atoms, 5×5×5 k-mesh, spin-polarised): 39 s on 16 vCPUs (AMD EPYC).", "Together these used 59 vCPU-minutes."]}}